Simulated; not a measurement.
{"material": "amorphous SiO₂/largely crystalline HfO₂ with an oxide layer of 50% Ca and 50% Y", "family": "dipole layers between amorphous silica and largely crystalline hafnia", "design": {"dopant": "Ca", "codopant": "Y", "share": 50}, "added_cations_1e14_per_cm2": {"Ca": 3.63, "Y": 3.63}, "method": "Learned potentials made this structure. NEP89 quenched the two films, and PET-MAD relaxed them, and then, with every mass set to 25 u, melted the middle of the stack at 5000 K, held it at 3200 K for 4.5 ps, cooled it to 1400 K in 9 ps and then to 100 K, and relaxed it. r²SCAN at 500 eV (PAW, Γ point, dipole correction) then relaxed it for up to 12 steps, towards 0.12 eV/Å. Atoms tagged 0 stayed where the potentials put them, and those tagged 2 moved as one body. The undoped stacks' and crystalline oxides' values were calculated beforehand in the DFT code, with the same PAW files. A threshold shift is the vacuum step of a blank, which is the same stack with a layer of HfO₂, less this stack's.", "check_against_measurements": "This method missed its check: for six elements, differences between mean shifts were 0.32 V off, where 0.25 was allowed and predicting no change gives 0.44. That supports a large change's direction, and not its size. The other quantities are unchecked. No measured shift was compared for Ca. Measured with Y alone, in other stacks: −0.14 V for 0.1 nm of its oxide, and −0.22 V for 0.7 nm (Zheng et al., IEEE Transactions on Electron Devices, 2022).", "limits": "There is no silicon channel, gate metal or fixed charge, and the layer was put at the interface by hand. The potentials have no explicit long-range electrostatics. PET-MAD's energies favour large dipoles more than r²SCAN's do, so it probably exaggerates differences between layers. The slab's free faces can set its gap. The melt's height is fixed by an assumed volume for each oxide, which the added thickness mostly repeats.", "note": "This is one small glass. Its step scatters from glass to glass by 0.6 to 1.2 V, depending on the layer, so only the mean of many is a prediction. A state's shares are as the DFT code divides it among the atoms, and another division would give other shares.", "zero_of_the_shifts": "The blank only adds HfO₂ to HfO₂, which should shift nothing, yet its vacuum step lies 0.26 ± 0.05 V from that of the stack with no layer, for an unknown cause. So the zero of these shifts is unsure by about that much, and those from the blank were mostly more negative than the measured ones.", "threshold_shift_of_all_cells_V": {"mean": -0.735, "standard_error": 0.08, "cells": 128, "mean_from_the_stack_with_no_layer": -0.47}, "r2SCAN": {"vacuum_step_hafnia_less_silica_eV": -0.52, "slab_gap_eV": 4.295, "highest_filled_state_shares": {"Si": 0.0, "O": 0.96, "Hf": 0.04, "Ca": 0.0, "Y": 0.0}, "lowest_empty_state_shares": {"Si": 0.16, "O": 0.62, "Hf": 0.06, "Ca": 0.05, "Y": 0.11}, "threshold_shift_V": -0.953, "largest_force_left_eV_per_angstrom": 0.101, "dopants": {"Ca": {"effective_coordination_number": 4.51, "oxygen_bond_angstrom": 2.327, "share_of_its_oxygens_on_Si": 0.47, "share_of_its_oxygens_on_Hf": 0.6}, "Y": {"effective_coordination_number": 4.94, "oxygen_bond_angstrom": 2.265, "share_of_its_oxygens_on_Si": 0.47, "share_of_its_oxygens_on_Hf": 0.58}}, "Si_O_Si_bridges": 42, "oxygens_on_one_Si": 12, "O_O_bonds": 0}, "structure_from_the_learned_potentials": {"cell_angstrom": [10.5, 10.5, 29.0], "elements": "Si Si O O O O O Si O O Si O O O Si O O O Si O O Si Si O O O O Si O O O O Si O Si O Si O Si O O O O O Si O Si Si Si O O Si Si O O O O O O Si O O O O O Si O Si Si O Si O O O O Hf O Hf Hf Hf O O O O O O Hf Hf Hf O O O Hf Hf Hf O O O O O Hf O O O O Hf Hf O O Hf O Hf O O O Hf Hf O O O Hf Hf O O Hf O Hf Hf O Hf O Hf O O O O O O O O O O O O O O O O Ca Ca O Y O O Ca Y O Y O Ca Y O", "tags": "000111010100000011001001000110110001111011011111100000000101101100010110222122122112112112122112112122221111222212121212121111222122111111112222111111111111111111", "positions_angstrom": [[7.484, 8.54, 6.251], [7.099, 0.85, 6.24], [1.597, 6.34, 5.909], [5.178, 0.033, 11.919], [3.67, 6.297, 11.446], [8.184, 10.184, 11.785], [4.735, 9.194, 8.918], [3.01, 7.802, 11.769], [6.748, 2.186, 5.373], [0.354, 5.444, 13.878], [2.865, 2.581, 6.376], [6.34, 3.605, 7.484], [8.898, 7.745, 6.298], [1.711, 3.65, 5.939], [1.023, 4.974, 6.55], [5.766, 0.5, 7.139], [2.815, 4.998, 14.834], [6.18, 4.391, 13.497], [5.43, 6.338, 6.015], [4.28, 2.982, 5.736], [5.905, 2.441, 11.764], [6.027, 9.98, 8.39], [9.657, 0.68, 8.07], [1.197, 2.904, 14.414], [5.428, 6.012, 7.63], [2.886, 7.628, 7.866], [1.308, 4.886, 8.152], [2.642, 5.094, 11.107], [2.242, 4.258, 12.408], [9.919, 5.189, 6.358], [6.342, 0.528, 9.646], [8.292, 5.634, 11.788], [6.574, 5.019, 8.266], [10.076, 2.051, 8.864], [5.82, 3.424, 5.943], [1.481, 2.643, 10.339], [5.411, 1.178, 10.839], [5.751, 9.637, 14.325], [1.57, 4.408, 13.92], [6.456, 7.503, 5.585], [3.96, 1.61, 10.208], [9.173, 3.096, 11.114], [7.07, 8.876, 7.799], [1.315, 5.919, 10.541], [6.07, 2.744, 13.391], [6.961, 4.584, 9.829], [8.45, 4.528, 10.621], [4.595, 9.742, 13.183], [9.469, 9.925, 10.879], [3.097, 2.569, 7.975], [2.08, 8.963, 5.78], [1.762, 10.338, 6.61], [2.645, 7.499, 6.261], [8.332, 1.097, 7.26], [2.472, 10.2, 8.054], [7.482, 9.965, 5.439], [10.321, 6.966, 8.309], [2.73, 8.598, 10.346], [4.007, 6.961, 5.572], [0.432, 5.745, 9.198], [3.151, 10.286, 13.628], [2.395, 1.121, 5.855], [9.359, 10.094, 9.237], [3.425, 4.201, 10.017], [0.201, 0.15, 6.939], [9.241, 6.435, 7.188], [7.943, 5.784, 7.879], [10.396, 2.21, 10.426], [3.154, 8.936, 8.787], [10.119, 8.529, 11.264], [2.954, 2.705, 9.582], [5.884, 4.93, 5.287], [5.644, 4.19, 21.697], [5.647, 7.69, 21.69], [8.172, 0.696, 21.891], [8.024, 6.243, 18.236], [8.169, 7.694, 21.888], [4.388, 0.69, 23.274], [5.474, 0.74, 19.582], [9.638, 4.192, 23.286], [2.918, 7.687, 21.881], [9.0, 8.01, 18.219], [1.543, 4.305, 17.84], [0.397, 0.703, 21.693], [3.401, 9.935, 16.336], [1.729, 5.844, 20.0], [4.389, 4.188, 23.279], [8.046, 2.062, 18.123], [9.569, 9.863, 16.913], [5.678, 2.442, 23.654], [1.555, 2.46, 20.139], [0.394, 4.19, 21.703], [9.638, 7.693, 23.275], [4.685, 4.652, 15.193], [0.52, 4.183, 19.579], [3.238, 2.436, 23.709], [9.683, 5.627, 19.175], [9.834, 2.705, 18.881], [0.43, 9.444, 23.637], [7.886, 9.343, 15.981], [1.806, 9.44, 22.17], [0.396, 7.689, 21.692], [2.922, 0.693, 21.883], [3.239, 9.438, 23.695], [6.912, 6.121, 19.99], [3.057, 5.593, 18.273], [5.712, 4.071, 19.487], [5.398, 6.523, 14.752], [8.488, 5.948, 23.708], [9.641, 0.694, 23.277], [5.649, 0.7, 21.695], [1.802, 2.44, 22.183], [2.788, 7.488, 18.029], [5.678, 9.441, 23.641], [4.531, 4.663, 17.159], [7.054, 5.942, 22.179], [0.353, 0.892, 19.589], [8.169, 4.193, 21.9], [0.774, 8.745, 17.163], [3.24, 5.943, 23.705], [5.473, 7.845, 19.547], [7.057, 9.444, 22.178], [1.372, 9.557, 19.932], [7.251, 4.03, 18.126], [6.878, 7.621, 15.688], [4.505, 2.514, 19.368], [4.387, 7.687, 23.269], [1.802, 5.937, 22.182], [8.491, 9.443, 23.706], [2.53, 9.569, 17.988], [0.428, 5.945, 23.653], [7.054, 2.444, 22.185], [6.331, 0.988, 17.788], [6.22, 7.494, 17.722], [4.24, 9.597, 19.199], [6.985, 2.301, 20.067], [4.484, 5.78, 19.626], [4.434, 8.232, 12.531], [8.01, 6.181, 16.233], [6.635, 9.415, 20.078], [8.49, 2.442, 23.713], [5.678, 5.941, 23.646], [0.43, 2.44, 23.656], [2.918, 4.189, 21.897], [10.477, 0.794, 11.271], [9.631, 4.926, 9.606], [10.348, 10.051, 14.755], [4.8, 2.667, 14.504], [0.611, 2.568, 16.581], [5.137, 0.743, 15.842], [7.812, 7.636, 13.71], [0.341, 7.601, 19.296], [7.147, 1.752, 14.031], [9.077, 1.434, 16.518], [1.217, 0.916, 13.347], [9.894, 7.001, 12.75], [9.128, 0.224, 18.789], [6.294, 6.437, 12.704], [1.279, 0.758, 17.821], [1.91, 8.743, 14.978], [8.041, 10.288, 13.911], [1.803, 7.779, 12.814]]}, "structure_after_r2SCAN": {"cell_angstrom": [10.5, 10.5, 29.0], "elements": "Si Si O O O O O Si O O Si O O O Si O O O Si O O Si Si O O O O Si O O O O Si O Si O Si O Si O O O O O Si O Si Si Si O O Si Si O O O O O O Si O O O O O Si O Si Si O Si O O O O Hf O Hf Hf Hf O O O O O O Hf Hf Hf O O O Hf Hf Hf O O O O O Hf O O O O Hf Hf O O Hf O Hf O O O Hf Hf O O O Hf Hf O O Hf O Hf Hf O Hf O Hf O O O O O O O O O O O O O O O O Ca Ca O Y O O Ca Y O Y O Ca Y O", "tags": "000111010100000011001001000110110001111011011111100000000101101100010110222122122112112112122112112122221111222212121212121111222122111111112222111111111111111111", "positions_angstrom": [[7.484, 8.54, 6.251], [7.099, 0.85, 6.24], [1.597, 6.34, 5.909], [5.292, 0.124, 11.898], [3.782, 6.361, 11.238], [8.203, 10.205, 11.661], [4.735, 9.194, 8.918], [3.104, 7.819, 11.692], [6.748, 2.186, 5.373], [0.44, 5.418, 13.762], [2.865, 2.581, 6.376], [6.34, 3.605, 7.484], [8.898, 7.745, 6.298], [1.711, 3.65, 5.939], [1.023, 4.974, 6.55], [5.766, 0.5, 7.139], [2.883, 5.034, 14.787], [6.266, 4.445, 13.341], [5.43, 6.338, 6.015], [4.28, 2.982, 5.736], [5.986, 2.523, 11.609], [6.027, 9.98, 8.39], [9.657, 0.68, 8.07], [1.35, 2.897, 14.207], [5.428, 6.012, 7.63], [2.886, 7.628, 7.866], [1.308, 4.886, 8.152], [2.738, 5.15, 11.005], [2.454, 4.334, 12.338], [9.919, 5.189, 6.358], [6.375, 0.546, 9.598], [8.379, 5.664, 11.74], [6.574, 5.019, 8.266], [10.076, 2.051, 8.864], [5.82, 3.424, 5.943], [1.505, 2.661, 10.337], [5.457, 1.223, 10.774], [5.854, 9.618, 14.218], [1.694, 4.431, 13.802], [6.456, 7.503, 5.585], [3.973, 1.606, 10.194], [9.195, 3.095, 11.108], [7.07, 8.876, 7.799], [1.36, 5.92, 10.506], [6.118, 2.81, 13.237], [6.98, 4.62, 9.831], [8.489, 4.531, 10.606], [4.702, 9.736, 13.084], [9.522, 9.911, 10.831], [3.097, 2.569, 7.975], [2.08, 8.963, 5.78], [1.762, 10.338, 6.61], [2.645, 7.499, 6.261], [8.332, 1.097, 7.26], [2.472, 10.2, 8.054], [7.482, 9.965, 5.439], [10.321, 6.966, 8.309], [2.71, 8.654, 10.329], [4.007, 6.961, 5.572], [0.443, 5.749, 9.194], [3.219, 10.212, 13.457], [2.395, 1.121, 5.855], [9.405, 10.054, 9.194], [3.477, 4.212, 9.926], [0.201, 0.15, 6.939], [9.241, 6.435, 7.188], [7.943, 5.784, 7.879], [10.422, 2.22, 10.417], [3.154, 8.936, 8.787], [10.196, 8.538, 11.243], [2.973, 2.711, 9.574], [5.884, 4.93, 5.287], [5.971, 4.279, 21.391], [5.973, 7.78, 21.384], [8.498, 0.786, 21.585], [8.278, 6.28, 17.898], [8.496, 7.784, 21.582], [4.714, 0.779, 22.968], [5.786, 0.818, 19.302], [9.964, 4.282, 22.98], [3.244, 7.776, 21.575], [9.237, 8.076, 17.904], [1.857, 4.36, 17.585], [0.724, 0.792, 21.387], [3.676, 9.982, 16.085], [2.008, 5.95, 19.696], [4.716, 4.277, 22.974], [8.337, 2.128, 17.818], [9.728, 9.843, 16.67], [6.004, 2.531, 23.348], [1.836, 2.562, 19.846], [0.72, 4.28, 21.397], [9.964, 7.783, 22.969], [4.789, 4.717, 15.0], [0.795, 4.272, 19.282], [3.565, 2.525, 23.403], [9.97, 5.705, 18.801], [10.158, 2.793, 18.501], [0.756, 9.534, 23.331], [7.995, 9.402, 15.784], [2.133, 9.53, 21.864], [0.722, 7.778, 21.386], [3.248, 0.782, 21.578], [3.566, 9.527, 23.389], [7.221, 6.178, 19.682], [3.326, 5.684, 18.028], [6.003, 4.161, 19.177], [5.457, 6.585, 14.545], [8.815, 6.038, 23.402], [9.968, 0.783, 22.972], [5.975, 0.79, 21.389], [2.128, 2.53, 21.877], [3.067, 7.555, 17.665], [6.004, 9.53, 23.336], [4.828, 4.691, 16.954], [7.38, 6.032, 21.874], [0.678, 0.981, 19.293], [8.496, 4.283, 21.594], [1.018, 8.864, 16.967], [3.566, 6.032, 23.4], [5.754, 7.933, 19.292], [7.383, 9.534, 21.872], [1.676, 9.635, 19.654], [7.552, 4.108, 17.808], [6.946, 7.714, 15.456], [4.816, 2.586, 19.108], [4.713, 7.777, 22.964], [2.128, 6.027, 21.876], [8.817, 9.533, 23.4], [2.829, 9.646, 17.75], [0.755, 6.034, 23.348], [7.38, 2.533, 21.879], [6.62, 1.063, 17.499], [6.437, 7.534, 17.467], [4.536, 9.667, 18.951], [7.312, 2.382, 19.75], [4.766, 5.873, 19.365], [4.569, 8.262, 12.352], [8.182, 6.306, 15.898], [6.95, 9.495, 19.77], [8.816, 2.532, 23.408], [6.004, 6.031, 23.34], [0.756, 2.529, 23.351], [3.245, 4.278, 21.591], [10.514, 0.786, 11.222], [9.657, 4.893, 9.567], [10.451, 9.92, 14.534], [4.812, 2.741, 14.285], [0.877, 2.633, 16.384], [5.349, 0.869, 15.637], [7.856, 7.733, 13.493], [0.579, 7.694, 19.013], [7.152, 1.797, 13.918], [9.324, 1.435, 16.202], [1.33, 0.869, 13.219], [9.954, 7.041, 12.768], [9.437, 0.314, 18.516], [6.371, 6.499, 12.512], [1.695, 0.886, 17.588], [2.102, 8.67, 14.865], [8.154, 10.364, 13.785], [1.945, 7.698, 12.77]]}, "run_times": ["melt and quench of 2 cells with the learned potential PET-MAD, 64 runs (162 atoms): 2,284 to 5,014 s each on 4 vCPUs (AMD EPYC, Intel Xeon).", "r²SCAN relaxation, 128 runs (162 atoms): 101 to 951 s each on 16 vCPUs (AMD EPYC, Intel Xeon).", "HSE06 single point, 4 runs (162 atoms): 421 to 576 s each on 16 vCPUs (AMD EPYC)."]}